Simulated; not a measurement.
{"formula": "Ce7IrBr12", "space_group": "R-3", "property": "a calculation that gave no result", "of": {"calculation": "a hybrid functional", "settings": {"hybrid": "HSE06"}}, "method": {"name": "a hybrid functional, for the crystal as relaxed in r²SCAN+U (U = 1 eV on Ce)", "program": "dft"}, "notes": ["The remaining notes are on the crystal's structure and ground state.", "r²SCAN+U can choose the wrong magnetic order, or give one to a crystal that really has none."], "caution": "The crystal's structure or ground state is in some doubt; see the notes after the results.", "structure": {"cell": {"a": 15.318, "c": 11.007}, "sites": [["Ce", "3a", 0, 0, 0], ["Ce", "18f", 0.039, 0.1666, 0.3539], ["Ir", "3b", 0, 0, 0.5], ["Br", "18f", 0.0213, 0.5843, 0.1552], ["Br", "18f", 0.0422, 0.1715, 0.831]], "relaxed_in": "r²SCAN+U (U = 1 eV on Ce)", "starting_structure": "a calculated one from the Alexandria database"}, "ground_state": {"method": "r²SCAN+U", "program": "dft", "energy_above_hull_meV_per_atom": 6, "magnetic_order": "ferrimagnetic", "kind_of_order_is_decided_in_this_method": false}, "notes_on_the_results": {"notes": ["The electrons did not reach self-consistency.", "The remaining notes are on the crystal's structure and ground state.", "The magnetic order is undecided, since the lowest states are too close to rank with confidence.", "In its magnetic order, a distortion strains the crystal by up to 0.6% and shifts atoms by up to 0.04 Å, which is averaged out in the structure that is given.", "The crystal comes out as a metal with its U, which suits insulators: a U favours moments, and an order of charges or orbitals that would open a gap can be missed."]}, "run_times": {"this_calculation": ["HSE06 single point with band energies, with its SCF unconverged, 4 runs (20 atoms, 12 k-points, bands at 8 k-points, spin-polarised): 2.0 to 4.4 min each on 32 vCPUs, summing to 12 min.", "PBEsol+U single point, with its SCF unconverged, 2 runs (20 atoms, 8 k-points, spin-polarised): 6.9 to 9.7 min each on 16 vCPUs (Intel Xeon).", "PBEsol+U single point (20 atoms, 8 k-points, spin-polarised): 6.8 min on 16 vCPUs (AMD EPYC).", "PBEsol+U single point (20 atoms, 8 k-points, spin-polarised): 53 s on 4 vCPUs (AMD EPYC).", "PBEsol+U search for the lowest filling of the orbitals (20 atoms, 8 k-points, spin-polarised, light settings): 9.4 min on 16 vCPUs (Intel Xeon).", "Together these used 15 vCPU-hours."]}}